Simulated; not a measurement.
{"formula": "CsSnI3", "space_group": "Pm-3m", "property": "orbital make-up of the electronic states", "method": {"name": "r²SCAN+rVV10, with Löwdin's projections of the states", "program": "our DFT code", "known_error": "In our tests on 61 crystals, our DFT code and VASP agreed within 0.05 eV on a centre and 1 point on a share nine times in ten, but another choice of orbitals often changes a share by 10 to 60% of itself, and typically moves a centre by 0.1 eV, or by 0.3 for an early metal's d and 0.7 for a metal's p."}, "notes": ["Our DFT code projects the states on free atoms' orbitals, made orthogonal by Löwdin's method, and our own script averages over energy, so counts and shares are approximate.", "A shell's centre is the mean energy of the middle 80% of its filled states, over all its element's atoms, and its marks are the means around their 10% and 90% points. Its count includes its share of the bonds, so a formally empty shell has one too.", "Energies are from the valence-band top, and states are counted down to −17 eV. A shell may have gaps between its marks, so its centre is a mean and needn't be a level. Weight in a distant band can pull a mark far out, and the centre too.", "The shares of the highest filled and the lowest empty state are means over any states that are degenerate with them. Those within 0.3 eV can differ, since a flatter band nearby can outweigh that state.", "The rest of the states lies in shells that aren't named, such as most elements' outer s, or in no orbital, as between the atoms. Most metals' empty p shells aren't projected on, so their neighbours' counts and shares take in part of that weight.", "The empty d shell of Cs isn't projected on, so the other atoms' shares take in part of that weight.", "These states are calculated without spin–orbit coupling, which would split Cs 5p, I 5p and Sn 5p, and could mix or swap the make-up of the band edges.", "The remaining notes are on the crystal's structure and ground state.", "A real form can lie above another if it is made at high pressure or temperature. DFT can also misrank two forms, as r²SCAN puts rutile above anatase, and hcp Co above bcc.", "The ground state's two gaps alone don't show whether spin–orbit coupling has inverted the bands.", "With spin–orbit coupling a gap in r²SCAN+rVV10 is usually too narrow, unless the bands are inverted, so it needn't be nearer the real one than the gap without."], "caution": "Some of these results are doubtful; see the notes after them.", "structure": {"cell": {"a": 6.154}, "sites": [["Cs", "1a", 0, 0, 0], ["Sn", "1b", 0.5, 0.5, 0.5], ["I", "3c", 0, 0.5, 0.5]], "relaxed_in": "r²SCAN+rVV10", "starting_structure": "a measured one from the Crystallography Open Database"}, "values": {"filled_shells": {"Cs 5p": {"electrons_per_atom": 6.0, "centre_eV": -9.68, "lower_mark_eV": -9.7, "upper_mark_eV": -9.7}, "Sn 5s": {"electrons_per_atom": 1.9, "centre_eV": -6.81, "lower_mark_eV": -10.3, "upper_mark_eV": -1.7}, "Sn 5p": {"electrons_per_atom": 1.8, "centre_eV": null, "lower_mark_eV": null, "upper_mark_eV": -2.4}, "I 5p": {"electrons_per_atom": 5.4, "centre_eV": -3.26, "lower_mark_eV": -5.1, "upper_mark_eV": -2.3}}, "shares_within_0.3_eV_of_the_valence_band_top_percent": {"I 5p": 60, "Sn 5s": 40, "the rest": 1}, "shares_within_0.3_eV_of_the_conduction_band_bottom_percent": {"Sn 5p": 80, "I 5p": 6, "the rest": 14}, "shares_of_the_highest_filled_state_percent": {"I 5p": 60, "Sn 5s": 40, "the rest": 1}, "shares_of_the_lowest_empty_state_percent": {"Sn 5p": 85, "the rest": 15}}, "ground_state": {"method": "r²SCAN+rVV10", "program": "our DFT code", "energy_above_hull_meV_per_atom": 27, "magnetic_order": "none"}, "notes_on_the_results": {"notes": ["Part of Sn 5p lies far down, among the s bands, which pull its lower mark down to −13.6 eV, and can pull its centre too, which comes out at −5.50 eV, so neither is given as a value.", "The highest energy at which Cs 5p holds most of the states is −9.66 eV, and the next band begins 0.50 eV above that.", "At the valence-band top the band is so light that few k-points lie near it, so the shares within 0.3 eV of it may be off by 10 points.", "The remaining notes are on the crystal's structure and ground state.", "The crystal lies 27 meV per atom above another structure of this formula, a measured one (COD 4117956) in space group Pnma.", "In r²SCAN+rVV10, a gap as narrow as this crystal's is often half the real one, or less."]}, "run_times": {"this_property": ["Our DFT code, r²SCAN+rVV10 single point with density of states (5 atoms, 5×5×5 k-mesh, 9×9×9 k-mesh for the density of states): 6 s on 16 vCPUs (AMD EPYC)."]}}